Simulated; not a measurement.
{"property": "capture of carriers at a defect's level", "host": "4H-SiC", "formula": "SiC", "space_group": "P6_3mc", "defect": "F on a site of C next to a vacancy of C", "symbol": "F_C–v_C", "level": "(+1/0)", "lies_on": "the hexagonal site of C and the quasi-cubic site of C", "method": "Every value is calculated by DFT, and not measured, in our plane-wave PAW DFT code. Each is under its method's name: the screened hybrid HSE06; DD-r²SCAN, which is r²SCAN with a share of 1/ε∞ = 0.151 of unscreened exact exchange; the middle-range hybrid HISS; or plain r²SCAN, whose gap is too narrow. The cell has 160 sites, on r²SCAN's lattice, with a shifted 2×2×2 k-mesh and smooth cutoffs centred on 510 eV (HSE06 and HISS) and 570 eV (DD-r²SCAN and r²SCAN). Each charge's start came from a search of many sites, shapes and spins in r²SCAN and HSE06, on an earlier build. HSE06 relaxed those starts. To find two states that a downhill path joins, one charge's structure is then given the other charge and relaxed. Each method relaxed both states at those spins, and followed each along the line through the minima, with closed shells kept unpolarised. Lower electronic states were searched for at both minima's structures, and not at the other points. The points take a looser SCF tolerance than the default, which moved a test's energy by under 0.2 meV. Where the carrier leaves its orbital on the defect, the difference of the two curves is extended as a straight line. Levels have Kumagai and Oba's correction (Phys. Rev. B 89, 195205), and count from that method's own band edges. The ions beyond the cell are added, as a second vibration that a point charge displaces, to the relaxation energies, Huang–Rhys factors, light, barriers and cross-sections. Cross-sections follow Alkauskas, Yan and Van de Walle (Phys. Rev. B 90, 075202), on each method's anharmonic curves. All take HSE06's electron–phonon coupling with the bands within 26 meV of the edge, uncorrected for the cell's charge, and a point charge's Sommerfeld factor at HSE06's harmonic mean mass. That analysis is by our own code. There is no spin–orbit coupling, dispersion term, vibrational entropy or narrowing of the gap by vibrations.", "lab_check": {"result": "This kind missed most of the marks that were set before it was compared with measurements. Only its levels passed. The figures are HSE06's, mostly for Si, Ge and GaN, and no gate oxide or silicon nitride was checked.", "levels": "Passed in HSE06 and DD-r²SCAN, and missed in the other two. 55 of 57 were found, and missed by 0.13 eV on average (10% of the gap), and by up to 0.67. DD-r²SCAN's missed by 0.13, HISS's by 0.18 and r²SCAN's by 0.28. Differences within a host missed by 0.14 eV, which is 90% of their mean size, though those over 0.2 eV had the right sign in 93% of pairs. The only three in oxides (Ga₂O₃ and ZnO) were all about 0.4 eV too shallow (34 to 71% of their depth). HSE06's gaps of GaN and AlN are 8% too narrow, and the other hybrids' 5 to 16% too wide. Oxides' gaps may be further off.", "relaxation_energies": "Missed. 20 were too large by 0.17 eV on average (53% of the measured mean), as an offset and not a factor, and the other hybrids' were larger still. In GaN about 0.07 eV of that comes from how the measured ones are defined. Changes within a host were good to 28%, and those over 0.1 eV had the right sign in 96% of pairs. Ten phonon energies were 37% too low, largely as they leave out the ions beyond the cell.", "light": "Missed. All 16 energies were too low, by 0.45 eV on average (17%; DD-r²SCAN's missed by 12% and HISS's by 11%) and by up to 1.3 in ZnO, though changes over 0.2 eV within a host all had the right sign. Ten widths in GaN were within 11% on average, but their order was unreliable.", "cross_sections": "Missed badly. 30 of 44 got a value. The 16 that release under three times their relaxation energy were off by a median factor of 10, and by up to 10⁵. The other 14 were off by a median factor of about 6,000, and by up to 10¹⁰ or more, nearly all too low, as were all 7 at attractive centres.", "barriers": "Missed. The cross-sections' own had a value for only 11, which missed by 0.02 eV on average, or as much as their size. Of the 16 classical barriers on the curves, 8 were under 0.1 eV, and the rest were 0.12 to 2.3 eV. So a high barrier or a small cross-section here doesn't show that the real capture is slow."}, "known_error": "A random sample, of 69 levels of 25 defects, was repeated in HSE06 in a cell about twice as large, at one k-point. In gaps over 2 eV the levels moved by 0.3% of the gap on average, the relaxation energies by 1.5% of their mean and the barriers by 5% of theirs. In narrower gaps those were 1.3%, 7% and 27%, the last mostly in a few cases. Cross-sections typically moved under twofold, but at worst by over 10⁵ (in Ge). By the later, fuller set of those repeats, about one in nine distances between the minima, and one in seven Huang–Rhys factors, moved by 10% or more. Searching 26 crossings in all coordinates changed their barriers by about 20% of their mean, and lowered 5 by over 0.1 eV. In a small cell, VASP's HSE06 repeated 172 sums of the two relaxation energies to 0.3% of their mean in the wider gaps, and to 0.5% in the narrower. In one more it ended in another electronic state, and was 55% higher. A barrier that rests on an extended curve is rough. Searching 61 defects again, with three times the random moves, found a lower state at 7 of their 183 stable charges (4%).", "definitions": "Q is the mass-weighted distance along the straight line from the higher charge's minimum (x = 0) to the lower's (x = 1). A charge's relaxation energy is its energy at the other's structure above its own minimum. Its phonon energy is from the cell's curvature along Q about that minimum, and its Huang–Rhys factor counts the phonons in its relaxation. A barrier on the curves is the least classical energy at which the two states meet, with the carrier at its band's edge. Tunnelling or a crossing off the line can make a real activation energy far lower, and a repulsive centre's field adds to it. Marcus's is (released − λ)²/4λ, for the mean relaxation energy λ, where the two are within twofold. A capture is inverted if it releases more than the final charge's relaxation energy. Light's energies are vertical ones, between the level and that band's edge. They're given where they lie in the gap and both charges keep the carrier on the defect, and don't show that it glows. A width is at half height, for a Gaussian. It takes one vibration along the line for all those in the cell, and so is narrower than they would give wherever soft and stiff ones both take part. A cross-section is for direct capture by many phonons alone, into one final structure, and is the coefficient over √(3kT/m), with the density-of-states mass. It leaves out capture through excited or hydrogen-like states, other vibrations, Auger capture and light, so a real one can be far larger. The carrier is taken to be in its band, though many oxides trap holes by themselves. A host's atom between the sites, with an empty site beside it, has sometimes just swung aside by about 1 Å, with its bonds whole. A small v is a vacancy.", "notes_with_values_in_HSE06_unless_they_name_another_method": ["Some of these results are doubtful; see the notes after them."], "band_gap_eV": {"HSE06": 3.14, "DD-r²SCAN": 3.5, "HISS": 3.68, "r²SCAN": 2.61}, "level_above_valence_band_eV": {"HSE06": 2.37, "DD-r²SCAN": 2.46, "HISS": 2.68, "r²SCAN": 1.94}, "distance_between_the_minima_u½Å": {"HSE06": 1.32, "DD-r²SCAN": 1.33, "HISS": 1.32, "r²SCAN": 1.32}, "longest_move_of_an_atom_Å": {"HSE06": 0.13, "DD-r²SCAN": 0.14, "HISS": 0.12, "r²SCAN": 0.14}, "part_of_each_relaxation_energy_from_ions_beyond_the_cell_eV": 0.09, "states": [{"charge": 1, "net_spin_μB": 0, "structure_in_HSE06": "One F lies between the sites, with 1 Si at 1.63 Å. A 4-fold site of C is empty, 1.81 Å from the F. A 4-fold site of C is empty, 1.29 Å from the F. The two empty sites are 3.09 Å apart. Of the host's other atoms, these have drawn together: Si–Si from 3.08 to 2.44 Å.", "relaxation_energy_eV": {"HSE06": 0.49, "DD-r²SCAN": 0.51, "HISS": 0.55, "r²SCAN": 0.47}, "phonon_energy_meV": {"HSE06": 43, "DD-r²SCAN": 44, "HISS": 46, "r²SCAN": 42}, "Huang_Rhys_factor": {"HSE06": 10.0, "DD-r²SCAN": 10.0, "HISS": 11.0, "r²SCAN": 9.8}}, {"charge": 0, "net_spin_μB": 1, "structure_in_HSE06": "One F lies between the sites, with 1 Si at 1.61 Å. A 4-fold site of C is empty, 1.75 Å from the F. A 4-fold site of C is empty, 1.35 Å from the F. The two empty sites are 3.09 Å apart. Of the host's other atoms, these have drawn together: Si–Si from 3.08 to 2.42 Å.", "relaxation_energy_eV": {"HSE06": 0.46, "DD-r²SCAN": 0.49, "HISS": 0.51, "r²SCAN": 0.43}, "phonon_energy_meV": {"HSE06": 45, "DD-r²SCAN": 46, "HISS": 48, "r²SCAN": 44}, "Huang_Rhys_factor": {"HSE06": 9.0, "DD-r²SCAN": 9.4, "HISS": 9.6, "r²SCAN": 8.6}}], "electron_capture": {"reaction": "F_C–v_C(+1) + e⁻ → F_C–v_C(0)", "centre": "attractive", "energy_released_eV": {"HSE06": 0.77, "DD-r²SCAN": 1.05, "HISS": 1.0, "r²SCAN": 0.66}, "barrier_rests_on_an_extended_curve_in": "HSE06, DD-r²SCAN and r²SCAN", "barrier_on_the_curves_eV": {"HSE06": 0.06, "r²SCAN": 0.04}, "Marcus's_barrier_eV": {"HSE06": 0.05, "DD-r²SCAN": 0.15, "HISS": 0.1, "r²SCAN": 0.03}, "emitted_light_eV": {"HSE06": 0.31, "DD-r²SCAN": 0.56, "HISS": 0.48, "r²SCAN": 0.23}, "its_width_at_0_K_eV": {"DD-r²SCAN": 0.38, "HISS": 0.39}, "absorbed_light_that_frees_the_carrier_eV": {"HSE06": 1.27, "DD-r²SCAN": 1.55, "HISS": 1.54, "r²SCAN": 1.13}, "direct_multiphonon_cross_section_at_300_K_cm²": {"HSE06": 1.4e-14, "DD-r²SCAN": 1.6e-15, "HISS": 2.9e-15, "r²SCAN": 2.3e-14}, "its_range_among_the_hybrids_in_decades": 0.9, "in_HSE06": {"coupling_eV_per_u½Å": 0.037, "coupling_taken_at": "F_C–v_C(0)", "Sommerfeld_factor_at_300_K": 9.5, "coefficient_at_300_K_cm³_per_s": 2.7e-07, "cross_section_cm²": {"150 K": 2.2e-14, "450 K": 1.1e-14}, "its_activation_energy_near_300_K_eV": -0.01}}, "hole_capture": {"reaction": "F_C–v_C(0) + h⁺ → F_C–v_C(+1)", "centre": "neutral", "energy_released_eV": {"HSE06": 2.37, "DD-r²SCAN": 2.46, "HISS": 2.68, "r²SCAN": 1.94}, "barrier_on_the_curves_eV": {"HSE06": "over 2.5", "DD-r²SCAN": "over 2.5", "HISS": "over 2.5"}, "Marcus's_barrier_eV": {"HSE06": 1.88, "DD-r²SCAN": 1.93, "HISS": 2.19, "r²SCAN": 1.24}, "emitted_light_eV": {"HSE06": 1.87, "DD-r²SCAN": 1.95, "HISS": 2.14, "r²SCAN": 1.48}, "its_width_at_0_K_eV": {"HSE06": 0.4, "DD-r²SCAN": 0.4, "HISS": 0.42, "r²SCAN": 0.38}, "absorbed_light_that_frees_the_carrier_eV": {"HSE06": 2.83, "DD-r²SCAN": 2.94, "HISS": 3.2, "r²SCAN": 2.38}, "doubts_on_the_cross_section": "In HSE06 the capture releases over three times its relaxation energy, where one vibration gives far too little, and other routes usually take over.", "direct_multiphonon_cross_section_at_300_K_cm²": {"HSE06": "under 1e-24", "DD-r²SCAN": "under 1e-24", "HISS": "under 1e-24", "r²SCAN": 4e-24}, "in_HSE06": {"coupling_eV_per_u½Å": 0.0068, "coupling_taken_at": "F_C–v_C(+1)", "Sommerfeld_factor_at_300_K": 1.0}}, "agreement_between_methods": {"the_level_lies": {"in the gap's upper half": "HSE06, DD-r²SCAN, HISS and r²SCAN"}, "the_lower_barrier_on_the_curves_is": {"the electron's": "HSE06, DD-r²SCAN, HISS and r²SCAN"}, "the_electron's_capture_is": {"inverted": "HSE06, DD-r²SCAN, HISS and r²SCAN"}, "the_hole's_capture_is": {"inverted": "HSE06, DD-r²SCAN, HISS and r²SCAN"}, "range_of_λ_among_the_hybrids_as_percent_of_its_mean": 11}, "atoms_in_HSE06": {"orbital_that_takes_the_carrier": "By Löwdin's projections at x = 0.5 and one k-point, which can make like atoms differ, it has 42% on Si7 (mostly p), 8% on Si5 (mostly p) and 6% on Si4 (mostly p), and 9% on the half of the atoms that is furthest from the defect.", "bonds_and_near_distances_that_change_most_Å_from_+1_to_0": ["Si5–Si4 2.926 → 2.682", "Si7–Si4 3.224 → 3.097", "Si5–Si7 3.235 → 3.158", "C3–Si4 1.912 → 1.966", "C5–Si9 1.909 → 1.858", "Si5–C4 1.909 → 1.959", "Si7–C1 1.838 → 1.883", "Si7–C2 1.838 → 1.875", "C2–Si8 1.889 → 1.861"], "shortest_distances_between_a_vacancy's_neighbours_Å": ["Si–Si 2.44 → 2.42 (3.08 in the perfect crystal)", "Si–Si 2.77 → 2.76 (3.08 in the perfect crystal)", "Si–Si 2.93 → 2.68 (3.08 in the perfect crystal)", "Si–Si 3.22 → 3.10 (3.08 in the perfect crystal)", "Si–Si 3.18 → 3.19 (3.08 in the perfect crystal)", "Si–Si 3.18 → 3.20 (3.08 in the perfect crystal)"], "columns": "atom | place at x = 0, in Å from the defect's middle | move to x = 1, in Å | moments at x = 0 and 1, in μB | Bader charges likewise", "nearest_atoms": ["F1 | 0.12 -0.06 0.12 | 0.00 0.01 -0.07 | 0.00 0.03 | -0.98 -0.97", "Si1 | 0.69 -0.40 -1.37 | 0.02 -0.01 -0.03 | 0.00 0.01 | 2.08 2.10", "Si2 | -1.02 2.18 -0.65 | 0.00 -0.01 0.02 | 0.00 0.00 | 2.12 2.12", "Si3 | -2.41 -0.21 -0.65 | 0.00 0.01 0.01 | 0.00 0.00 | 2.12 2.12", "Si4 | 0.78 -2.14 1.91 | 0.06 0.12 -0.02 | 0.00 0.08 | 2.18 2.08", "Si5 | 2.25 0.39 1.91 | -0.04 -0.11 -0.02 | 0.00 0.09 | 2.19 2.09", "Si6 | -0.66 0.38 -3.25 | 0.01 0.00 0.00 | 0.00 0.00 | 2.26 2.23", "Si7 | -0.98 0.56 1.94 | 0.04 -0.05 0.04 | 0.00 0.33 | 2.63 2.24", "C1 | -0.86 2.26 1.24 | -0.02 -0.01 0.01 | 0.00 0.02 | -2.83 -2.84", "C2 | -2.39 -0.39 1.24 | -0.03 0.01 0.01 | 0.00 0.03 | -2.83 -2.85", "C3 | -0.78 -2.98 1.19 | 0.03 0.04 0.00 | 0.00 0.01 | -2.79 -2.77", "C4 | 2.20 2.16 1.20 | -0.01 -0.05 0.00 | 0.00 0.00 | -2.79 -2.77", "C5 | -0.82 0.47 3.76 | -0.05 0.03 0.07 | 0.00 0.06 | -2.86 -2.90", "Si8 | -3.95 0.50 1.84 | 0.00 0.00 0.00 | 0.00 0.02 | 2.87 2.87", "Si9 | -2.39 1.38 4.37 | -0.01 0.01 0.02 | 0.00 0.03 | 2.85 2.86"]}, "curves_in_HSE06": {"columns": "x | Q in u½Å | the cell's energy in eV above its own minimum, of F_C–v_C(+1) | of F_C–v_C(0). Brackets mark a point that the curve leaves out, as one charge's electrons are changing their state there or before it, and a dash one that wasn't obtained.", "points": ["-2.76 | -3.65 | 2.572 | –", "-1.97 | -2.61 | 1.380 | –", "-1.26 | -1.67 | 0.587 | –", "-0.59 | -0.78 | 0.134 | (0.701)", "0.00 | 0.00 | 0.000 | 0.372", "0.25 | 0.33 | 0.024 | 0.217", "0.50 | 0.66 | 0.099 | 0.100", "0.75 | 0.99 | 0.225 | 0.026", "1.00 | 1.32 | 0.404 | 0.000", "1.59 | 2.10 | 1.036 | 0.156", "2.14 | 2.83 | 1.909 | 0.622", "2.67 | 3.53 | 3.031 | 1.424", "3.20 | 4.24 | 4.464 | 2.631"]}, "host_crystal": {"primitive_cell_Å": ["3.0779 0.0000 0.0000", "-1.5390 2.6655 0.0000", "0.0000 0.0000 10.0772"], "supercell_matrix": [[0, 4, 0], [2, -1, -1], [-5, -2, 0]], "nearest_image_Å": 12.3, "means_over_directions_in_r²SCAN": {"optical_permittivity": 6.64, "static_permittivity": 10.0, "mean_longitudinal_optical_phonon_meV": 121}, "masses_of_one_band_and_valley_in_HSE06": {"electron": {"density_of_states": 0.35, "harmonic_mean": 0.34}, "hole": {"density_of_states": 1.6, "harmonic_mean": 0.68}}}, "notes_on_the_results": {"notes_with_values_in_HSE06_unless_they_name_another_method": ["In F_C–v_C(+1), F has left its site.", "This F_C–v_C(0) lies 0.24 eV above the lowest that was found at that charge, which lies on the quasi-cubic site of C and the quasi-cubic site of C. The level between the two charges' lowest states, which needs a change of site, is at 2.13 eV from the valence band's edge.", "In F_C–v_C(0), F has left its site."]}, "run_times": ["HSE06 relaxation and search for lower electronic states in our DFT code, 4 runs (159 atoms): 24 to 44 s each on one H100.", "HSE06 in our DFT code: both charges' relaxations, the points of both curves, and the searches for lower electronic states (159 atoms): 179 s on one H100.", "HSE06 relaxation of the perfect supercell, and band edges in the primitive cell, in our DFT code (160 atoms): 17 s on one H200.", "HSE06 electron–phonon couplings with the band edges in our DFT code (159 atoms): 153 s on one H100.", "DD-r²SCAN in our DFT code: both charges' relaxations, the points of both curves, and the searches for lower electronic states (159 atoms): 270 s on one H100.", "DD-r²SCAN relaxation of the perfect supercell, and band edges in the primitive cell, in our DFT code (160 atoms): 17 s on one H200.", "HISS in our DFT code: both charges' relaxations, the points of both curves, and the searches for lower electronic states (159 atoms): 272 s on one H100.", "HISS relaxation of the perfect supercell, and band edges in the primitive cell, in our DFT code (160 atoms): 24 s on one H200.", "r²SCAN in our DFT code: both charges' relaxations, the points of both curves, and the searches for lower electronic states (159 atoms): 1,287 s on 32 vCPUs (AMD EPYC 9755).", "r²SCAN relaxation of the perfect supercell, and band edges in the primitive cell, in our DFT code (160 atoms): 28 s on 32 vCPUs (AMD EPYC)."]}